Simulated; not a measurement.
{"formula": "NbSbO4", "space_group": "Pna2_1", "property": "formation and cohesive energy", "units": {"formation energy": "eV per atom", "cohesive energy": "eV per atom"}, "notes": ["The measured volume is a single paper's, mostly at room temperature, and other papers' can differ from it by 1 or 2%.", "These energies are for 0 K, without zero-point motion, and without spin–orbit coupling unless their method names it.", "The starting structure is a measured one from the Crystallography Open Database, with 24 atoms in the primitive cell.", "A method without structure_from relaxed the crystal itself. Its time sums all of its runs on this crystal, with any search of magnetic orders. A method with structure_from starts from that ground state, whose runs its time leaves out, and so does one with relaxed_again_from, which then relaxes the crystal by its own method. Runs on elements and free atoms, which many crystals share, are mostly left out too. Machines differ, so like runs' times can differ severalfold. K-points are counted before symmetry."], "calculated": {"the local density approximation": [{"method": "LDA", "program": "dft", "notes": ["Its PAW files were made for PBE, and in tests two programs' LDA formation energies typically differed by 0.01 eV per atom, and by 0.02 in oxides."], "values": {"formation energy": -2.428}, "volume_above_measured_percent": -3.6, "vCPU_hours": 0.19, "longest_run": "LDA relaxation (24 atoms, 32 k-points, 8 steps): 28 s on 4 vCPUs (AMD EPYC)"}], "GGAs": [{"method": "BLYP", "program": "dft", "values": {"formation energy": -2.213}, "volume_above_measured_percent": 10.8, "vCPU_hours": 0.36, "longest_run": "BLYP relaxation (24 atoms, 36 k-points, 9 steps): 39 s on 4 vCPUs (AMD EPYC)", "notes_on_the_results": {"notes": ["Its relaxed structure has space group Pnna."]}}, {"method": "PBE", "program": "dft", "values": {"formation energy": -2.11}, "volume_above_measured_percent": 5.9, "vCPU_hours": 0.29, "longest_run": "PBE relaxation (24 atoms, 24 k-points, 10 steps): 48 s on 4 vCPUs (AMD EPYC)"}, {"method": "PBEsol", "program": "dft", "values": {"formation energy": -2.173}, "volume_above_measured_percent": -0.2, "vCPU_hours": 0.19, "longest_run": "PBEsol relaxation (24 atoms, 36 k-points, 9 steps): 32 s on 4 vCPUs (AMD EPYC)"}, {"method": "revPBE", "program": "dft", "values": {"formation energy": -1.967}, "volume_above_measured_percent": 9.5, "vCPU_hours": 0.31, "longest_run": "revPBE relaxation (24 atoms, 36 k-points, 9 steps): 37 s on 4 vCPUs (AMD EPYC)", "notes_on_the_results": {"notes": ["Its relaxed structure has space group Pnna."]}}, {"method": "RPBE", "program": "dft", "values": {"formation energy": -1.963}, "volume_above_measured_percent": 10.8, "vCPU_hours": 0.44, "longest_run": "RPBE relaxation (24 atoms, 24 k-points, 9 steps): 45 s on 4 vCPUs (AMD EPYC)", "notes_on_the_results": {"notes": ["Its relaxed structure has space group Pnna."]}}], "GGAs with dispersion forces": [{"method": "PBE+D3", "program": "dft", "values": {"formation energy": -2.132}, "volume_above_measured_percent": 1.1, "vCPU_hours": 0.2, "longest_run": "PBE+D3 relaxation (24 atoms, 36 k-points, 8 steps): 33 s on 4 vCPUs (AMD EPYC)"}, {"method": "revPBE+D3", "program": "dft", "values": {"formation energy": -2.016}, "volume_above_measured_percent": 0.3, "vCPU_hours": 0.25, "longest_run": "revPBE+D3 relaxation (24 atoms, 36 k-points, 8 steps): 29 s on 4 vCPUs (AMD EPYC)"}], "meta-GGAs": [{"method": "r²SCAN", "program": "dft", "values": {"formation energy": -2.302, "cohesive energy": 5.69}, "volume_above_measured_percent": 1.2, "vCPU_hours": 0.23, "longest_run": "r²SCAN single point (24 atoms, 120 k-points): 33 s on 4 vCPUs (AMD EPYC)"}, {"method": "r²SCAN+D3", "program": "dft", "values": {"formation energy": -2.317}, "volume_above_measured_percent": -0.6, "vCPU_hours": 0.26, "longest_run": "r²SCAN+D3 single point (24 atoms, 120 k-points): 36 s on 4 vCPUs (AMD EPYC)"}, {"method": "r²SCAN+D4", "program": "dft", "values": {"formation energy": -2.345}, "volume_above_measured_percent": -0.2, "vCPU_hours": 0.37, "longest_run": "r²SCAN+D4 single point with band energies (24 atoms, 36 k-points, bands at 70 k-points): 40 s on 16 vCPUs (Intel Xeon)"}, {"method": "r²SCAN+rVV10", "program": "dft", "values": {"formation energy": -2.35, "cohesive energy": 5.84}, "volume_above_measured_percent": -0.8, "vCPU_hours": 0.44, "longest_run": "r²SCAN+rVV10 single point with band energies (24 atoms, 36 k-points, bands at 70 k-points): 40 s on 16 vCPUs (Intel Xeon)"}, {"method": "r²SCAN+rVV10, corrected for spin–orbit coupling", "program": "dft", "structure_from": "r²SCAN+rVV10", "spin_orbit_shift_from": {"formation energy": "r²SCAN+rVV10+SOC"}, "values": {"formation energy": -2.344}, "vCPU_hours": 0.26, "longest_run": "r²SCAN+rVV10+SOC single point with band energies (24 atoms, 24 k-points, bands at 15 k-points): 58 s on 16 vCPUs (Intel Xeon)"}, {"method": "r²SCAN, corrected for spin–orbit coupling", "program": "dft", "structure_from": "r²SCAN", "spin_orbit_shift_from": {"formation energy": "r²SCAN+SOC"}, "values": {"formation energy": -2.296}, "vCPU_hours": 0.12, "longest_run": "r²SCAN+SOC single point with band energies (24 atoms, 16 k-points, bands at 14 k-points): 28 s on 16 vCPUs (Intel Xeon)"}], "hybrid functionals": [{"method": "HSE06", "program": "dft", "values": {"formation energy": -2.155}, "volume_above_measured_percent": 1.9, "vCPU_hours": 2.2, "longest_run": "HSE06 single point with band energies (24 atoms, 24 k-points, bands at 3 k-points): 3.9 min on 16 vCPUs (Intel Xeon)"}, {"method": "HSE06+D3", "program": "dft", "values": {"formation energy": -2.145}, "volume_above_measured_percent": -2.8, "vCPU_hours": 1.5, "longest_run": "HSE06 single point with band energies (24 atoms, 36 k-points, bands at 4 k-points): 1.7 min on 16 vCPUs (Intel Xeon)"}, {"method": "HSEsol", "program": "dft", "values": {"formation energy": -2.222}, "volume_above_measured_percent": -2.0, "vCPU_hours": 6.0, "longest_run": "HSEsol relaxation (24 atoms, 18 k-points, 12 steps): 19 min on 16 vCPUs (Intel Xeon)"}, {"method": "PBE0", "program": "dft", "values": {"formation energy": -2.176}, "volume_above_measured_percent": 1.8, "vCPU_hours": 1.6, "longest_run": "PBE0 relaxation (24 atoms, 18 k-points, 9 steps): 3.0 min on 16 vCPUs (Intel Xeon)"}, {"method": "r²SCAN0", "program": "dft", "values": {"formation energy": -2.307}, "volume_above_measured_percent": -0.6, "vCPU_hours": 1.6, "longest_run": "r²SCAN0 relaxation (24 atoms, 18 k-points, 8 steps): 3.0 min on 16 vCPUs (Intel Xeon)"}, {"method": "r²SCANh", "program": "dft", "values": {"formation energy": -2.302}, "volume_above_measured_percent": 0.5, "vCPU_hours": 1.8, "longest_run": "r²SCANh relaxation (24 atoms, 18 k-points, 6 steps): 5.2 min on 16 vCPUs (Intel Xeon)"}, {"method": "HSE06, corrected for spin–orbit coupling", "program": "dft", "structure_from": "HSE06", "spin_orbit_shift_from": {"formation energy": "r²SCAN+SOC"}, "values": {"formation energy": -2.148}, "vCPU_hours": 3.6, "longest_run": "HSE06+SOC single point with band energies (24 atoms, 18 k-points, bands at 2 k-points): 6.7 min on 32 vCPUs (AMD EPYC)"}]}, "without_a_value": [{"methods": ["B3LYP"], "why": "It ran, and gave no value of this that we count. Its report says: Elemental Sb couldn't be calculated in B3LYP, so there is no formation energy."}]}